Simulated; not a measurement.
{"formula": "C5H9ErN2O8", "space_group": "C222_1", "property": "band gap under pressure", "method": {"name": "r²SCAN+rVV10, from cells of slightly less and more volume with the shape and atoms relaxed, at 0 K", "program": "our DFT code", "known_error": "In our tests of r²SCAN on nine mostly stiff crystals without moments, the gap's dE/d ln V was on average 1.0 eV from the measured one and its dE/dP 7 meV per GPa, though a soft crystal's error per GPa can be many times that; none of those tests used our PAW files with 4f in the core."}, "notes": ["With 4f held in the core, the band edges are those of the other electrons, and the real crystal may have a 4f level between them.", "The remaining notes are on the crystal's structure and ground state.", "Er is calculated as trivalent, with its 4f electrons held in the core, so their moment and levels are left out. Its PAW file is pslibrary's, regenerated with an added f projector that was set by agreement with VASP.", "The gap in r²SCAN+rVV10 is usually too narrow, but the 4f levels that are left out, above all Pr's and Tb's, can really lie inside a wide gap, and make the real one narrower still."], "caution": "Some of these results are doubtful; see the notes after them.", "values": {"gap_slope_with_pressure_meV_per_GPa": -22.1, "gap_slope_with_log_volume_eV": 1.0, "least_direct_gap_slope_with_log_volume_eV": 0.47, "hydrostatic_bulk_modulus_GPa": 44.9}, "structure": {"cell": {"a": 6.579, "b": 18.25, "c": 8.317}, "sites": [["N", "8c", 0.1413, 0.0603, 0.1664], ["H", "4a", 0.7463, 0, 0], ["H", "4b", 0, 0.1532, 0.25], ["H", "4b", 0, 0.8117, 0.25], ["H", "8c", 0.16, 0.0048, 0.1725], ["H", "8c", 0.2034, 0.2092, 0.4449], ["H", "8c", 0.2388, 0.0913, 0.0997], ["Er", "4b", 0, 0.3567, 0.25], ["C", "4a", 0.5785, 0, 0], ["C", "4b", 0, 0.0935, 0.25], ["C", "4b", 0, 0.872, 0.25], ["C", "8c", 0.2322, 0.2558, 0.5265], ["O", "8c", 0.0128, 0.4492, 0.429], ["O", "8c", 0.1664, 0.0959, 0.727], ["O", "8c", 0.1735, 0.318, 0.4821], ["O", "8c", 0.1777, 0.2566, 0.1567]], "relaxed_in": "r²SCAN+rVV10", "starting_structure": "a measured one from the Crystallography Open Database"}, "ground_state": {"method": "r²SCAN+rVV10", "program": "our DFT code", "energy_above_hull_meV_per_atom": 123, "band_gap_eV": 5.06, "magnetic_order_without_4f_moments": "none"}, "notes_on_the_results": {"notes": ["With 2% less and more volume (steps of 0.02 in ln V), and the shape and atoms relaxed, the pressure changes by +0.92 and −0.88 GPa, which is a bulk modulus of 44.9 GPa. Each 1% of volume changes a by 0.28%, b by −0.04% and c by 0.76%.", "The r²SCAN+rVV10 gap changes by −21 meV when squeezed and by +19 meV when stretched, so dE/d ln V is 1.00 eV and dE/dP is −22.1 meV per GPa.", "The least direct gap changes by −10 meV when squeezed and by +9 meV when stretched, so its dE/d ln V is 0.47 eV and its dE/dP is −10.5 meV per GPa.", "A slope of under 1 eV in the volume is within the method's error, so even its sign is unsure."]}, "run_times": {"this_property": ["Our DFT code, r²SCAN+rVV10 relaxation in a fixed cell, 8 runs (50 atoms, 72 k-points): from 21 s (3 steps) to 1.8 min (8 steps) on 16 vCPUs, summing to 8.5 min.", "Our DFT code, r²SCAN+rVV10 single point with band energies, 3 runs (50 atoms, 24 k-points): from 8 s to 16 s (both of those: bands at 17 k-points) on 16 vCPUs, summing to 35 s.", "Together these used 2.4 vCPU-hours."]}}